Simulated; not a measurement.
{"property": "structure and energy of a dislocation's core", "host": "GaN", "host_structure": "wurtzite", "dislocation": "perfect basal screw dislocation", "burgers_vector": "1/3⟨11-20⟩, 3.18 Å long", "line": "⟨11-20⟩", "form": "shuffle set, in the middle of a six-membered ring (rings as seen along the line)", "series": "The perfect basal screw dislocation by host and by form, and the dislocations of GaN.", "cell": "A periodic cell of 288 atoms, 6.4 Å long along the line, has two straight dislocations of opposite sign. Each lies 16 Å from the nearest other, and the cell was strained to cancel its mean stress, except along the line. They were begun undissociated, and the cell is too small for widely split partials.", "method": "Plane-wave PAW DFT, at 0 K, with no vibrations or spin–orbit coupling. Every run has a cutoff of 330 eV (the middle of its fade, and below the program's default for many elements) and Gaussian smearing of 0.01 eV. r²SCAN relaxed the structures, at its own lattice. The values in HSE06 and a dielectric-dependent r²SCAN hybrid (18.4% exact exchange, which is 1/ε∞ in r²SCAN) are single points on those. Each supercell's energy follows the DFT code's search for lower electronic states, magnetic ones included. Forces are under 0.005 eV/Å on a 1×1×2 k-mesh that is shifted by a quarter step. The final energies and bands are on Γ-centred meshes, of 1×1×6 in r²SCAN, and 1×1×4 in HSE06 and the dielectric-dependent r²SCAN hybrid.", "search": "Classical potentials, fitted to other crystals of this sort or to this one, relaxed 5730 starts from elasticity, some after heating. DFT relaxed 2 of their low or well-known forms. The learned potential PET-MAD then relaxed 320 random leaps from the lowest, and DFT relaxed 1 of its other forms. Only neutral, stoichiometric cells of this period were tried.", "definition": "Energies are for each Å of one dislocation, as the mean of the two. The excess is over the same atoms in the perfect crystal, and depends on this cell. The core's energy is that less the array's anisotropic elastic energy, such that a lone dipole of width d along x has 2 E_core + 2 K ln(d/b). So it depends on the choice of b as the core's radius. The excess volume is the cell's over the crystal's for the same atoms, at the crystal's length along the line. Forms are compared by the core's energy, with r²SCAN's elastic energies in every method.", "known_errors": "This kind of calculation missed its check against measurements. Only 4 of 11 HSE06 level depths were within a factor of 1.5 (median error 61%), and those of partials in CdTe, ZnSe and GaN, which charge each other in these cells, were 680–850% too deep. r²SCAN matched 9 of 11 imaged forms, no better than guessing, missing AlN's edge and GaN's mixed core. Two spacings in CdTe were 1% and 11% too wide. Energies and bond lengths are unchecked. For the lowest forms of 12 partials and Lomer dislocations, a cell with 1.8 times the atoms changed the core's energy by 0.005 eV/Å (2%) on average, and the array's HSE06 gap by 0.05 eV (5%). Split and metallic cores can change several times as much. In 19 random cases, twice as many leaps from another seed found a lower form twice, by up to 0.015 eV/Å (4%), and once missed the first search's, by 0.07 eV/Å (12%). In 58 tests of r²SCAN, PBEsol and RPBE on small cells, these settings gave forces within 0.5% of those at 600 eV with the default cores.", "doubts": ["Some of these results are doubtful; see the notes after them."], "excess_energy_eV_per_ang": {"r²SCAN": 1.354, "HSE06": 1.385, "dielectric-dependent r²SCAN hybrid": 1.444}, "agreement": "They span 0.090 eV/Å, or 6% of their mean size.", "in_r²SCAN": {"core_energy_eV_per_ang": 0.797, "elastic_energy_eV_per_ang": 0.558, "prefactor_K_eV_per_ang": 0.536, "excess_volume_ang3_per_ang": 0.7, "crystal": {"lattice_ang": {"a": 3.184, "c": 5.184}, "stiffness_GPa": {"C11": 364, "C12": 133, "C13": 95, "C33": 401, "C44": 98}}}, "forms": {"energy_over_r²SCAN's_lowest_form_eV_per_ang": {"shuffle set, in the middle of a six-membered ring (rings as seen along the line)": {"r²SCAN": 0.0, "HSE06": 0.0, "dielectric-dependent r²SCAN hybrid": 0.0}, "glide set, reconstructed with a double period": {"r²SCAN": 0.229, "HSE06": 0.214, "dielectric-dependent r²SCAN hybrid": 0.24}}, "agreement": "No method puts another form more than 0.005 eV/Å below r²SCAN's lowest."}, "Kohn_Sham_levels": {"about": "In eV above the perfect crystal's valence edge, as the potential at the atoms farthest from the cores places it, and at the mesh's k-points. They include the shifts from the array's strain. Where has_gap is false, bands overlap or are partly filled. bands has up to four filled and four empty ones that reach into the gap (in a magnetic cell each is one spin's), each as its lowest and highest level, its filling, and at its end nearest mid-gap its shares within 2.3 bonds of each core (where an even spread gives 0.13).", "r²SCAN": {"crystal's_gap": 2.37, "highest_filled_level": 0.16, "lowest_empty_level": 2.15, "has_gap": true}, "HSE06": {"crystal's_gap": 3.21, "highest_filled_level": 0.16, "lowest_empty_level": 2.98, "has_gap": true, "bands": [[-0.33, 0.12, 1.0, 0.19, 0.19], [-0.3, 0.14, 1.0, 0.2, 0.2], [-0.3, 0.16, 1.0, 0.22, 0.22], [2.98, 5.22, 0.0, 0.19, 0.19]]}, "dielectric-dependent r²SCAN hybrid": {"crystal's_gap": 3.7, "highest_filled_level": 0.16, "lowest_empty_level": 3.46, "has_gap": true}}, "structure_in_r²SCAN": {"about": "z is along the line, and y normal to (0001). The atoms nearest to a core are given as element, x, y and z in Å from its middle, and Löwdin charge in e (less the cell's mean). Atoms count as bonded within 1.2 times the crystal's bond, and like ones that share no unlike neighbour within 1.22 times their covalent radii's sum and 1.4 bonds (1.5 if both lack a neighbour).", "cell_ang": [[16.64, -15.53, 1.59], [16.57, 15.53, -1.59], [0.0, 0.0, 6.37]], "one of the two cores": {"period_ang": 3.18, "in_6.37_ang_of_line": {"rings_of_3_4_5_or_7_atoms": {}, "atoms_without_their_four_usual_neighbours": {}}, "shortest_and_longest_bonds_ang": {"Ga–N": [1.9, 2.14]}, "least_and_greatest_bond_angle_deg": [91, 130], "least_and_greatest_Voronoi_volume_percent_over_the_crystal's": [-1.8, 3.2], "atoms": ["Ga 1.03 -0.83 6.00 0.85", "Ga 1.03 -0.83 2.82 0.85", "N 0.98 1.10 0.35 -0.82", "N 0.98 1.10 3.53 -0.82", "N -0.73 -1.46 5.20 -0.82", "N -0.73 -1.46 2.02 -0.82", "Ga -0.80 1.76 1.03 0.82", "Ga -0.80 1.76 4.22 0.82", "Ga -1.77 -0.80 0.28 0.82", "Ga -1.77 -0.80 3.46 0.82", "N -1.82 1.10 5.94 -0.82", "N -1.82 1.10 2.75 -0.82", "N 2.02 -1.47 1.22 -0.82", "N 2.02 -1.47 4.40 -0.82", "Ga 1.96 1.76 1.94 0.80", "Ga 1.96 1.76 5.13 0.80", "Ga -0.77 -3.40 5.42 0.83", "Ga -0.77 -3.40 2.23 0.83"]}}, "notes_on_the_results": {"doubts": ["In HSE06 the lowest form narrows the gap by 0.39 eV, about 200% more than the 0.128 eV from cathodoluminescence (J. Appl. Phys. 131, 125707)."]}, "run_times": ["r²SCAN relaxations of a clean dipole's atoms and cell, in the DFT code, 2 runs (288 atoms): 372 to 399 s each on 16 vCPUs (AMD EPYC).", "r²SCAN single point of a clean dipole, with a search for lower electronic states, in the DFT code (288 atoms): 294 s on 16 vCPUs (AMD EPYC).", "HSE06 single point of a clean dipole, with a search for lower electronic states, in the DFT code (288 atoms): 34 s on one H200.", "dielectric-dependent r²SCAN hybrid single point of a clean dipole, with a search for lower electronic states, in the DFT code (288 atoms): 42 s on one H100.", "a search for other forms of the cores, with the learned potential PET-MAD, 2 runs (288 atoms): 588 to 596 s each on 16 vCPUs (AMD EPYC, Intel Xeon).", "r²SCAN single point of the perfect supercell, with a search for lower electronic states, in the DFT code (288 atoms): 204 s on 16 vCPUs (AMD EPYC).", "HSE06 single point of the perfect supercell, with a search for lower electronic states, in the DFT code (288 atoms): 27 s on one H200.", "dielectric-dependent r²SCAN hybrid single point of the perfect supercell, with a search for lower electronic states, in the DFT code (288 atoms): 42 s on one H200."]}